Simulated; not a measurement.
{"formula": "MgTiO(BO3)", "space_group": "Pmc2_1", "property": "band gap", "method": {"name": "HSE06, without phonons or spin–orbit coupling", "program": "dft", "known_error": "In our tests on seven magnetic oxides of Ti or V, HSE06's gap was 0.9 to 2.2 eV wider than the measured one."}, "notes": ["Whether the gap is direct is judged in the zone of the magnetic cell, which is twice as large as the crystal's primitive cell and folds its bands.", "Excitations within a partly filled d shell can absorb light far below this gap.", "The remaining notes are on the crystal's structure and ground state.", "r²SCAN+U can choose the wrong magnetic order, or give one to a crystal that really has none.", "A U can give moments to a compound with one d electron that really has none, as it does the metal SrVO₃, and VO₂, whose ions really pair."], "values": {"band_gap_eV": 2.92, "gap_type": "direct", "least_direct_gap_eV": 2.92, "sizes_of_the_largest_moments_within_atomic_spheres_μB": {"Ti": 0.69}}, "structure": {"cell": {"a": 3.151, "b": 9.43, "c": 9.321}, "sites": [["Mg", "2a", 0, 0.0544, 0], ["Mg", "2a", 0, 0.3181, 0.4773], ["Ti", "2b", 0.5, 0.1788, 0.7178], ["Ti", "2b", 0.5, 0.4482, 0.2009], ["B", "2a", 0, 0.371, 0.9312], ["B", "2b", 0.5, 0.1293, 0.2638], ["O", "2a", 0, 0.1373, 0.6002], ["O", "2a", 0, 0.2398, 0.8669], ["O", "2a", 0, 0.3818, 0.077], ["O", "2a", 0, 0.495, 0.8511], ["O", "2b", 0.5, 0.0067, 0.3476], ["O", "2b", 0.5, 0.1202, 0.1195], ["O", "2b", 0.5, 0.2619, 0.3327], ["O", "2b", 0.5, 0.3729, 0.6123]], "relaxed_in": "r²SCAN+U (U = 1.4 eV on Ti)", "starting_structure": "a calculated one from the Alexandria database"}, "ground_state": {"method": "r²SCAN+U", "program": "dft", "energy_above_hull_meV_per_atom": 0, "band_gap_eV": 1.88, "magnetic_order": "antiferromagnetic"}, "run_times": {"this_property": ["HSE06 single point with band energies (56 atoms, 16 k-points, bands at 1 k-point, spin-polarised): 98 s on 32 vCPUs (Intel Xeon)."]}}